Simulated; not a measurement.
{"material": "amorphous SiO₂/largely crystalline HfO₂ with an oxide layer of 50% C and 50% Ca", "family": "dipole layers between amorphous silica and largely crystalline hafnia", "design": {"dopant": "C", "codopant": "Ca", "share": 50}, "added_cations_1e14_per_cm2": {"C": 3.63, "Ca": 3.63}, "method": "Learned potentials made this structure. NEP89 quenched the two films, and PET-MAD relaxed them, and then, with every mass set to 25 u, melted the middle of the stack at 5000 K, held it at 3200 K for 4.5 ps, cooled it to 1400 K in 9 ps and then to 100 K, and relaxed it. r²SCAN at 500 eV (PAW, Γ point, dipole correction) then relaxed it for up to 12 steps, towards 0.12 eV/Å. Atoms tagged 0 stayed where the potentials put them, and those tagged 2 moved as one body. The undoped stacks' and crystalline oxides' values were calculated beforehand in the DFT code, with the same PAW files. A threshold shift is the vacuum step of a blank, which is the same stack with a layer of HfO₂, less this stack's. In trials with C alone, no chain of bonds joined the silica to the hafnia in 12 of 16 cells. The shift of such a cell is that of two separate faces with the oxide between them, and not of a bonded gate stack. About half of the carbon was free CO₂.", "check_against_measurements": "This method missed its check: for six elements, differences between mean shifts were 0.32 V off, where 0.25 was allowed and predicting no change gives 0.44. That supports a large change's direction, and not its size. The other quantities are unchecked. No measured shift was compared for C. No measured shift was compared for Ca.", "limits": "There is no silicon channel, gate metal or fixed charge, and the layer was put at the interface by hand. The potentials have no explicit long-range electrostatics. PET-MAD's energies favour large dipoles more than r²SCAN's do, so it probably exaggerates differences between layers. The slab's free faces can set its gap. The melt's height is fixed by an assumed volume for each oxide, which the added thickness mostly repeats.", "note": "This is one small glass. Its step scatters from glass to glass by 0.6 to 1.2 V, depending on the layer, so only the mean of many is a prediction. A state's shares are as the DFT code divides it among the atoms, and another division would give other shares.", "zero_of_the_shifts": "The blank only adds HfO₂ to HfO₂, which should shift nothing, yet its vacuum step lies 0.26 ± 0.05 V from that of the stack with no layer, for an unknown cause. So the zero of these shifts is unsure by about that much, and those from the blank were mostly more negative than the measured ones.", "threshold_shift_of_all_cells_V": {"mean": -0.777, "standard_error": 0.092, "cells": 124, "mean_from_the_stack_with_no_layer": -0.517}, "r2SCAN": {"vacuum_step_hafnia_less_silica_eV": -1.308, "slab_gap_eV": 4.426, "highest_filled_state_shares": {"Si": 0.0, "O": 0.94, "Hf": 0.03, "Ca": 0.02, "C": 0.01}, "lowest_empty_state_shares": {"Si": 0.0, "O": 0.39, "Hf": 0.61, "Ca": 0.0, "C": 0.0}, "threshold_shift_V": -0.293, "largest_force_left_eV_per_angstrom": 0.723, "dopants": {"C": {"effective_coordination_number": 2.93, "oxygen_bond_angstrom": 1.282, "share_of_its_oxygens_on_Si": 0.0, "share_of_its_oxygens_on_Hf": 0.67}, "Ca": {"effective_coordination_number": 4.98, "oxygen_bond_angstrom": 2.303, "share_of_its_oxygens_on_Si": 0.0, "share_of_its_oxygens_on_Hf": 0.78}}, "Si_O_Si_bridges": 47, "oxygens_on_one_Si": 2, "O_O_bonds": 0}, "structure_from_the_learned_potentials": {"cell_angstrom": [10.5, 10.5, 29.0], "elements": "Si Si Si Si O Si O O O O O O O O Si O Si O O O O Si Si O Si O Si Si O Si O Si O O Si O O Si Si O Si O O O Si O Si O O O O O O O O Si O O O Si O O O O O O Si O O O Si O O O O Hf Hf Hf O O Hf O Hf O Hf O O Hf O O Hf Hf O O Hf Hf O O Hf Hf O O O O Hf O O Hf O Hf O O Hf O O O O O O O Hf O O O O Hf Hf O O O O O Hf Hf O O O O O O O O Hf Hf O Ca O O Ca O O Ca O Ca C O C C O C O O O O", "tags": "10110101010010101001100110010000001010010001110011011111001011010101111012222222211112211112212111111122111221212121221211121121221112221212222211111111111111111111", "positions_angstrom": [[5.358, 9.874, 11.476], [0.029, 0.477, 6.021], [3.987, 1.831, 11.471], [1.441, 1.081, 9.712], [0.359, 4.674, 5.382], [9.367, 2.507, 10.806], [9.82, 3.483, 7.404], [8.7, 1.186, 11.495], [0.684, 6.24, 7.592], [4.293, 8.692, 11.909], [0.181, 1.954, 5.37], [3.672, 9.9, 7.673], [10.311, 7.564, 9.843], [10.15, 7.222, 5.393], [4.507, 3.861, 9.34], [7.643, 7.976, 5.471], [10.298, 6.196, 8.933], [6.54, 6.491, 7.269], [8.519, 3.264, 5.101], [5.162, 10.216, 9.885], [1.44, 8.428, 11.929], [5.299, 6.483, 8.281], [2.772, 0.63, 7.072], [3.562, 2.672, 12.764], [8.368, 10.108, 11.174], [7.267, 3.893, 7.323], [9.726, 9.904, 8.542], [3.03, 5.165, 11.423], [4.418, 3.445, 7.772], [9.18, 8.419, 5.898], [9.658, 9.838, 5.222], [4.358, 3.107, 6.202], [4.987, 6.878, 5.19], [2.139, 1.494, 8.3], [0.187, 4.955, 11.548], [1.559, 10.446, 6.23], [2.142, 3.442, 14.864], [0.732, 6.16, 5.962], [6.57, 6.749, 5.681], [5.179, 7.937, 8.922], [3.713, 6.039, 5.853], [9.44, 8.628, 7.517], [3.912, 6.239, 7.457], [4.907, 2.611, 10.32], [4.232, 9.243, 9.006], [2.885, 6.652, 10.843], [8.556, 4.02, 8.278], [9.779, 0.637, 7.466], [4.936, 0.731, 12.195], [10.131, 6.418, 12.178], [2.232, 6.563, 5.46], [0.321, 2.139, 10.2], [5.436, 5.233, 9.336], [9.423, 9.06, 11.855], [8.427, 3.126, 9.626], [10.471, 7.911, 11.446], [7.074, 5.351, 5.03], [8.817, 5.601, 8.601], [9.65, 3.747, 11.874], [9.993, 3.36, 5.793], [0.399, 5.094, 9.962], [2.651, 1.111, 10.804], [3.708, 4.437, 5.505], [0.578, 10.186, 9.447], [3.584, 1.677, 6.113], [1.634, 4.752, 12.21], [7.146, 3.866, 5.699], [3.105, 4.268, 10.064], [2.859, 8.924, 9.783], [8.469, 9.955, 9.556], [2.897, 8.199, 11.217], [5.812, 2.971, 5.468], [2.49, 0.019, 18.339], [0.758, 6.669, 23.917], [7.762, 6.669, 23.91], [4.261, 0.05, 22.439], [6.011, 2.715, 23.54], [7.761, 0.052, 22.441], [6.011, 4.185, 22.147], [9.513, 6.714, 21.954], [9.51, 2.714, 23.546], [7.753, 3.017, 20.251], [0.569, 9.654, 18.597], [6.338, 8.467, 18.881], [2.548, 6.515, 19.795], [6.012, 6.713, 21.954], [9.512, 4.186, 22.156], [4.246, 4.007, 14.065], [2.881, 5.536, 18.089], [9.294, 5.742, 18.176], [7.786, 9.86, 18.446], [7.762, 5.3, 22.437], [7.757, 3.862, 23.967], [1.086, 7.818, 19.225], [0.761, 5.302, 22.442], [7.759, 4.327, 18.662], [7.722, 5.817, 20.231], [4.115, 10.395, 15.598], [4.282, 3.982, 18.175], [2.462, 1.649, 19.775], [0.798, 2.762, 19.929], [8.329, 9.286, 16.541], [2.508, 1.466, 21.957], [2.51, 9.438, 22.156], [9.512, 1.881, 19.834], [2.584, 2.742, 18.009], [5.861, 5.433, 14.682], [0.759, 0.052, 22.443], [6.013, 1.462, 21.957], [4.444, 9.602, 18.675], [2.507, 6.717, 21.959], [0.749, 0.231, 20.318], [4.261, 5.301, 22.438], [5.886, 5.638, 18.147], [4.263, 6.667, 23.912], [9.444, 8.103, 15.05], [9.51, 9.437, 22.151], [4.262, 3.86, 23.965], [5.966, 0.425, 18.254], [6.012, 9.435, 22.15], [6.043, 1.791, 19.855], [7.724, 0.399, 20.252], [4.299, 5.448, 20.327], [0.76, 1.42, 23.917], [0.076, 9.158, 16.632], [9.696, 6.775, 19.769], [2.511, 2.714, 23.543], [4.23, 2.763, 19.902], [7.759, 9.111, 23.967], [0.758, 9.112, 23.968], [9.186, 8.61, 19.224], [0.778, 5.522, 20.285], [5.829, 6.76, 19.815], [2.51, 7.965, 23.544], [4.262, 9.109, 23.966], [0.761, 3.862, 23.97], [2.839, 5.522, 14.923], [7.761, 1.42, 23.916], [4.291, 0.279, 20.32], [4.26, 1.418, 23.912], [2.511, 4.187, 22.154], [9.51, 1.466, 21.96], [6.011, 7.963, 23.54], [9.51, 7.964, 23.54], [6.261, 3.4, 13.986], [9.634, 6.01, 14.58], [9.541, 0.513, 18.326], [4.034, 8.598, 16.921], [4.595, 6.494, 16.195], [0.811, 5.005, 15.747], [4.38, 3.64, 16.205], [0.71, 4.234, 18.066], [4.237, 5.184, 12.453], [3.035, 1.715, 16.119], [1.908, 4.663, 15.199], [6.932, 9.604, 11.727], [9.45, 8.845, 16.054], [4.323, 9.16, 15.699], [9.245, 3.129, 18.208], [6.745, 4.486, 14.488], [4.018, 7.939, 19.717], [4.768, 8.376, 14.851], [7.953, 4.646, 14.773], [6.184, 3.101, 18.271]]}, "structure_after_r2SCAN": {"cell_angstrom": [10.5, 10.5, 29.0], "elements": "Si Si Si Si O Si O O O O O O O O Si O Si O O O O Si Si O Si O Si Si O Si O Si O O Si O O Si Si O Si O O O Si O Si O O O O O O O O Si O O O Si O O O O O O Si O O O Si O O O O Hf Hf Hf O O Hf O Hf O Hf O O Hf O O Hf Hf O O Hf Hf O O Hf Hf O O O O Hf O O Hf O Hf O O Hf O O O O O O O Hf O O O O Hf Hf O O O O O Hf Hf O O O O O O O O Hf Hf O Ca O O Ca O O Ca O Ca C O C C O C O O O O", "tags": "10110101010010101001100110010000001010010001110011011111001011010101111012222222211112211112212111111122111221212121221211121121221112221212222211111111111111111111", "positions_angstrom": [[5.383, 9.925, 11.446], [0.029, 0.477, 6.021], [3.947, 1.838, 11.468], [1.437, 1.076, 9.706], [0.359, 4.674, 5.382], [9.387, 2.525, 10.808], [9.82, 3.483, 7.404], [8.726, 1.204, 11.502], [0.684, 6.24, 7.592], [4.343, 8.739, 11.89], [0.181, 1.954, 5.37], [3.672, 9.9, 7.673], [10.311, 7.566, 9.848], [10.15, 7.222, 5.393], [4.492, 3.881, 9.331], [7.643, 7.976, 5.471], [10.297, 6.197, 8.937], [6.54, 6.491, 7.269], [8.519, 3.264, 5.101], [5.198, 10.243, 9.854], [1.441, 8.402, 11.927], [5.299, 6.483, 8.281], [2.772, 0.63, 7.072], [3.449, 2.651, 12.748], [8.39, 10.128, 11.174], [7.267, 3.893, 7.323], [9.726, 9.904, 8.542], [3.043, 5.214, 11.388], [4.418, 3.445, 7.772], [9.18, 8.419, 5.898], [9.658, 9.838, 5.222], [4.358, 3.107, 6.202], [4.987, 6.878, 5.19], [2.139, 1.494, 8.3], [0.17, 4.99, 11.57], [1.559, 10.446, 6.23], [1.548, 3.478, 14.597], [0.732, 6.16, 5.962], [6.57, 6.749, 5.681], [5.17, 7.941, 8.917], [3.713, 6.039, 5.853], [9.44, 8.628, 7.517], [3.912, 6.239, 7.457], [4.86, 2.639, 10.331], [4.241, 9.257, 9.011], [2.967, 6.704, 10.821], [8.556, 4.02, 8.278], [9.779, 0.637, 7.466], [4.956, 0.779, 12.17], [10.067, 6.427, 12.192], [2.232, 6.563, 5.46], [0.332, 2.151, 10.196], [5.446, 5.234, 9.334], [9.437, 9.075, 11.846], [8.434, 3.136, 9.636], [10.467, 7.901, 11.457], [7.074, 5.351, 5.03], [8.817, 5.601, 8.601], [9.658, 3.752, 11.898], [9.993, 3.36, 5.793], [0.375, 5.098, 9.978], [2.643, 1.084, 10.796], [3.708, 4.437, 5.505], [0.575, 10.185, 9.444], [3.584, 1.677, 6.113], [1.644, 4.816, 12.166], [7.146, 3.866, 5.699], [3.089, 4.321, 10.024], [2.875, 8.976, 9.814], [8.471, 9.972, 9.556], [2.921, 8.237, 11.246], [5.812, 2.971, 5.468], [1.918, 0.286, 18.051], [0.199, 6.921, 23.667], [7.202, 6.921, 23.66], [3.702, 0.302, 22.189], [5.451, 2.966, 23.29], [7.201, 0.304, 22.191], [5.451, 4.437, 21.897], [8.953, 6.966, 21.704], [8.95, 2.966, 23.296], [7.208, 3.296, 19.925], [0.01, 9.89, 18.354], [5.794, 8.738, 18.702], [1.986, 6.757, 19.554], [5.452, 6.965, 21.704], [8.952, 4.437, 21.906], [3.863, 4.019, 14.095], [2.328, 5.785, 17.828], [8.814, 6.045, 17.87], [7.246, 10.109, 18.202], [7.202, 5.552, 22.187], [7.197, 4.114, 23.717], [0.53, 8.059, 18.978], [0.202, 5.554, 22.192], [7.237, 4.613, 18.218], [7.175, 6.066, 19.902], [2.902, 10.555, 14.89], [3.708, 4.164, 17.957], [1.878, 1.878, 19.555], [0.215, 3.0, 19.777], [7.777, 9.439, 16.332], [1.948, 1.717, 21.707], [1.95, 9.69, 21.906], [8.936, 2.149, 19.582], [1.929, 3.024, 17.858], [5.244, 5.598, 15.056], [0.199, 0.304, 22.193], [5.453, 1.714, 21.707], [3.934, 9.869, 18.433], [1.947, 6.968, 21.709], [0.212, 0.454, 20.07], [3.701, 5.553, 22.188], [5.213, 5.897, 17.9], [3.703, 6.919, 23.663], [8.847, 8.13, 14.914], [8.95, 9.688, 21.901], [3.702, 4.112, 23.715], [5.453, 0.701, 18.013], [5.452, 9.686, 21.9], [5.535, 2.079, 19.601], [7.184, 0.662, 20.008], [3.719, 5.699, 20.1], [0.2, 1.672, 23.668], [-0.484, 9.304, 16.396], [9.138, 7.029, 19.513], [1.951, 2.966, 23.293], [3.683, 2.988, 19.65], [7.2, 9.363, 23.717], [0.198, 9.364, 23.718], [8.642, 8.882, 19.015], [0.214, 5.766, 20.035], [5.269, 6.983, 19.55], [1.95, 8.216, 23.294], [3.702, 9.361, 23.717], [0.201, 4.114, 23.72], [2.37, 5.496, 14.801], [7.201, 1.671, 23.666], [3.711, 0.507, 20.062], [3.7, 1.67, 23.662], [1.951, 4.439, 21.904], [8.95, 1.717, 21.71], [5.451, 8.215, 23.29], [8.95, 8.215, 23.29], [5.967, 3.626, 14.468], [8.896, 5.992, 14.74], [8.992, 0.766, 18.064], [3.64, 9.162, 16.539], [3.706, 6.872, 16.125], [0.274, 5.075, 15.492], [3.745, 3.474, 16.079], [0.177, 4.499, 17.904], [4.206, 5.164, 12.474], [2.151, 1.794, 16.013], [1.375, 4.688, 14.969], [6.95, 9.651, 11.733], [8.888, 8.949, 15.864], [3.257, 9.397, 15.217], [8.744, 3.388, 17.942], [6.157, 4.686, 15.139], [3.445, 8.152, 19.342], [3.301, 8.387, 14.484], [7.222, 4.874, 15.857], [5.624, 3.379, 18.009]]}, "run_times": ["melt and quench of 2 cells with the learned potential PET-MAD, 64 runs (164 atoms): 2,156 to 4,932 s each on 4 vCPUs (AMD EPYC, Intel Xeon).", "r²SCAN relaxation, 125 runs (164 atoms): 141 to 1,114 s each on 16 vCPUs (AMD EPYC, Intel Xeon).", "HSE06 single point, 4 runs (164 atoms): 451 to 696 s each on 16 vCPUs (AMD EPYC)."]}